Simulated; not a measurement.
{"formula": "K2PtH4", "space_group": "P4_2/mnm", "property": "Seebeck coefficient against doping and temperature", "of": {"carriers": "holes"}, "method": {"name": "Boltzmann equation at a constant relaxation time, on r²SCAN's bands with spin–orbit coupling", "program": "The DFT code and BoltzTraP2 26.3.1", "known_error": "In our only tests with gaps over 1 eV in r²SCAN, on three oxides and TiCoSb, whose gaps reach 2.2 eV, it fell short of all 14 measured coefficients, typically by a third. Our checks add no k-points between the lines that a note describes, so a value can occasionally be off by several times what they show, above all where many bands cross near an edge, as in a supercell."}, "notes": ["Each mass is that of one parabolic band with as many holes and the same conductivity or Seebeck coefficient.", "The values without an axis are for grains of all orientations side by side.", "While one sign of carrier conducts, the coefficient depends on how the relaxation time changes with energy, and not on its length. The second set of values has scattering in proportion to the density of states, which in doped crystals missed measurements by more, nearly always falling short, and sometimes had the wrong sign.", "Doping only moves the Fermi level in the static crystal's bands, which is crude at 10²¹ per cm³. Phonon drag and polarons are left out, and whether the crystal can be so doped or so heated isn't calculated.", "The remaining notes are on the crystal's structure and ground state.", "The gap in r²SCAN is typically 20 to 30% too narrow, by our tests.", "With spin–orbit coupling a gap in r²SCAN is usually too narrow, so it needn't be nearer the real one than the gap without."], "caution": "Some of these results are doubtful; see the notes after them.", "values": {"net_doping_per_cm3": [1e+18, 1e+19, 1e+20, 1e+21], "seebeck_coefficient_microvolt_per_K": {"300 K": [849, 650, 452, 251], "600 K": [857, 658, 460, 258], "900 K": [858, 660, 461, 259]}, "seebeck_coefficient_with_scattering_by_density_of_states_microvolt_per_K": {"300 K": [909, 711, 512, 315], "600 K": [910, 712, 513, 311], "900 K": [897, 699, 500, 298]}, "seebeck_coefficient_by_axis_microvolt_per_K": {"a": {"300 K": [842, 644, 445, 244], "600 K": [851, 653, 454, 252], "900 K": [854, 655, 456, 254]}, "c": {"300 K": [895, 696, 498, 297], "600 K": [885, 687, 488, 286], "900 K": [878, 680, 481, 279]}}, "conductivity_over_relaxation_time_1e18_per_ohm_m_s": {"300 K": [0.00067, 0.0067, 0.067, 0.65], "600 K": [0.00045, 0.0045, 0.045, 0.43], "900 K": [0.00033, 0.0033, 0.033, 0.32]}, "conductivity_over_relaxation_time_by_axis_1e18_per_ohm_m_s": {"a": {"300 K": [0.00088, 0.0088, 0.088, 0.84], "600 K": [0.00056, 0.0056, 0.056, 0.54], "900 K": [0.0004, 0.004, 0.04, 0.39]}, "c": {"300 K": [0.00025, 0.0025, 0.025, 0.26], "600 K": [0.00023, 0.0023, 0.023, 0.23], "900 K": [0.00019, 0.0019, 0.019, 0.19]}}, "fermi_level_below_the_valence_band_top_eV": {"300 K": [-0.22, -0.16, -0.1, -0.04], "600 K": [-0.46, -0.34, -0.23, -0.1], "900 K": [-0.71, -0.54, -0.36, -0.17]}, "conductivity_mass_in_electron_masses": {"300 K": [42, 42, 42, 44], "600 K": [63, 63, 63, 65], "900 K": [85, 85, 85, 88]}, "seebeck_mass_in_electron_masses": {"300 K": [16, 16, 16, 15], "600 K": [8.3, 8.3, 8.3, 7.8], "900 K": [5.6, 5.6, 5.6, 5.3]}, "highest_power_factor_over_relaxation_time_1e10_W_per_m_K2_s": {"300 K": 4.1, "600 K": 2.9, "900 K": 2.1}, "doping_at_that_power_factor_per_cm3": {"300 K": 1e+21, "600 K": 1e+21, "900 K": 1e+21}, "seebeck_coefficient_at_that_power_factor_microvolt_per_K": {"300 K": 251, "600 K": 258, "900 K": 259}, "gap_of_these_bands_eV": 3.3}, "structure": {"cell": {"a": 5.583, "c": 8.107}, "sites": [["K", "4d", 0, 0.5, 0.25], ["Pt", "2a", 0, 0, 0], ["H", "4e", 0, 0, 0.2032], ["H", "4f", 0.2088, 0.2088, 0]], "relaxed_in": "r²SCAN", "starting_structure": "a calculated one from the Materials Project"}, "ground_state": {"method": "r²SCAN", "program": "dft", "energy_above_hull_meV_per_atom": 0, "magnetic_order": "none"}, "notes_on_the_results": {"notes": ["The holes are so heavy that they may hop rather than move in bands, which the calculation assumes.", "The bands have a gap of 3.30 eV, against a gap of 3.62 eV without spin–orbit coupling.", "Within 0.3 eV of their top, the valence bands have maxima at A (one valley, shared by 2 bands), at Γ (one valley, 0.26 eV lower) and at A (one valley, 0.26 eV lower). Valleys with a barrier of under 15 meV between them count as one. Where two bands cross, the interpolation can make the crossing look like a valley.", "The sums count the calculated bands' states within 1.2 eV of the band edges, with BoltzTraP2's limit on the Fermi function's argument (fd._FD_XMAX) set to 60. For the second set, our script finds the mean squared velocity at each energy in bins of 0.005 meV, on up to eight randomly shifted k-meshes.", "BoltzTraP2 interpolated the bands from 388 k-points that symmetry leaves distinct, and misses further points near the edges by about 1 meV. The crystal's lattice planes lie up to 8.1 Å apart, so each k-point near a band edge was put on a line of 12 across the zone, at right angles to those planes. As a check, the sums were repeated with lines of half as many, and with a Fourier series that is smoother from one line to the next, each time with other random shifts. That changes the given tables of Seebeck coefficients and conductivities by 1% or less, with a coefficient's size taken as at least 86 μV/K and at most 500.", "The highest power factor is sought among the dopings of 10¹⁷ to 10²¹ per cm³ that give the coefficient the carriers' own sign, and leave the Fermi level within 0.5 eV of the gap. At 300, 600 and 900 K it is still rising at one of those limits."]}, "run_times": {"this_property": ["r²SCAN+SOC single point with band energies, 3 runs (14 atoms, 36 k-points): from 8 s (bands at 24 k-points) to 16 s (bands at 83 k-points) on 16 vCPUs (AMD EPYC), summing to 34 s.", "r²SCAN+SOC single point with band energies, 2 runs (14 atoms, 36 k-points, bands at 140 k-points): 20 to 84 s each on 16 vCPUs (Intel Xeon).", "BoltzTraP2, band interpolation and Boltzmann transport, 3 runs (14 atoms, 10 bands): from 15 s (253 irreducible k-points) to 29 s (388 irreducible k-points) on 4 vCPUs (AMD EPYC), summing to 66 s.", "BoltzTraP2, band interpolation and search for valleys (14 atoms, 10 bands, 114 irreducible k-points): 3 s on 4 vCPUs (AMD EPYC).", "Together these used 41 vCPU-minutes."]}}